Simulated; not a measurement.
{"formula": "Sr2RhTaO6", "space_group": "I4/m", "property": "point defect", "of": {"defect": "O vacancy", "site": ["O", "8h", 0.2157, 0.2913, 0]}, "method": {"name": "r²SCAN supercell at one k-point, searched from several starting structures in PBEsol, corrected for its size, and set against HSE06's band edges", "program": "VASP 6.6.1, with our DFT code for the band edges and the permittivity, and pydefect 0.10.1 for the correction", "known_error": "Seven anion vacancies' levels were 0.6 eV from measured ones on average; formation energies were 0.5 eV off for Schottky and Frenkel pairs, nearly all in halides, and a like calculation of neutral oxygen vacancies was 0.8 eV off."}, "notes": ["O₂ is taken as no richer than at 1000 K and 1 bar, and all else is at 0 K.", "The remaining notes are on the crystal's structure and ground state.", "In our tests on compounds of Rh, Ir, Pd, Pt or Au with oxygen or a halogen, the gap in r²SCAN was typically 30 to 50% narrower than HSE06's, which may itself be too wide."], "caution": "Some of these results are doubtful; see the notes after them.", "structure": {"cell": {"a": 5.593, "c": 8.001}, "sites": [["Sr", "4d", 0, 0.5, 0.25], ["Rh", "2a", 0, 0, 0], ["Ta", "2b", 0, 0, 0.5], ["O", "4e", 0, 0, 0.2534], ["O", "8h", 0.2157, 0.2913, 0]], "relaxed_in": "r²SCAN", "starting_structure": "a calculated one, made by putting other elements into a structure from the Materials Project or the Crystallography Open Database and relaxing it with the learned potential PET-OMat"}, "values": {"host_band_gap_eV": 3.02, "stable_charges": [2, 1, 0], "further_charges_may_be_stable": true, "transition_levels": [{"charges": "+2/+1", "above_valence_band_eV": 0.69, "below_conduction_band_eV": 2.33}, {"charges": "+1/0", "above_valence_band_eV": 1.38, "below_conduction_band_eV": 1.64}], "formation_energy_with_fermi_level_at_valence_band_top_eV": {"+2": 0.45, "+1": 1.14, "0": 2.52}, "formation_energy_with_fermi_level_in_mid_gap_eV": 2.52, "growth_for_these_energies": {"favours_the_defect": "most", "chemical_potentials_from_elements_at_0_K_eV": {"O": -1.92}, "in_equilibrium_with": ["elemental Rh", "solid Sr₅Ta₄O₁₅ from the Materials Project", "solid Sr₄RhTaO₈ (structure by analogy)"]}, "opposite_growth": {"chemical_potentials_from_elements_at_0_K_eV": {"O": -1.1}, "in_equilibrium_with": ["O₂ gas at 1000 K and 1 bar"], "adds_to_formation_energy_eV": 0.82}, "unpaired_electrons": {"+2": 0, "+1": 1, "0": 0}, "capture_of_a_carrier": {"charge_before": 1, "captures": "electron", "zero_phonon_line_eV": 1.64, "relaxation_energy_eV": 0.76, "mean_phonon_energy_meV": 49, "huang_rhys_factor": 15.3, "classical_barrier_to_nonradiative_capture_eV": 0.26, "emission_peak_if_radiative_eV": 0.88, "emission_width_at_300_K_eV": 0.53}}, "ground_state": {"method": "r²SCAN", "program": "our DFT code", "energy_above_hull_meV_per_atom": 0, "magnetic_order": "none"}, "notes_on_the_results": {"notes": ["Charges from +2 to 0 were calculated, in a supercell of 60 atoms whose images lie 9.7 Å apart. There, at one mean-value k-point, away from Γ, VASP relaxed eight defect structures with PBEsol, and then, with r²SCAN, the best at each charge that the defect held. A relaxation stops, often at its first step in the second functional, once it is predicted to gain under 4 meV more in the first or 8 meV in the second, and that gain is counted. One that runs out of steps may have up to 50 meV left. The size correction (after Kumagai and Oba) uses a static permittivity of 18 to 21 by axis. Of two sites it is on the one that is lowest at a charge of +2, by 0.08 eV in PBEsol. Its other charges were started only there, and on another site its levels may differ.", "Aligned by the mean electrostatic potential, HSE06's valence-band top lies 0.98 eV below r²SCAN's, and its conduction-band bottom 0.54 eV above r²SCAN's, whose gap is 1.50 eV with the supercell's settings. These values leave out spin–orbit coupling, which narrows the ground state's gap by 0.04 eV. Unless it is said below, a deep level stays put while those edges move, so its depth changes by that edge's shift.", "At a charge of +2, its nearest Ta (at first 1.97 Å away) moves about 0.15 Å outwards, and its nearest Rh (at first 2.03 Å away) moves by under 0.05 Å on average. At a charge of +1, with one unpaired electron and 71% of the atoms' spin on one Rh, its nearest Ta (at first 1.97 Å away) moves about 0.15 Å outwards, and its nearest Rh (at first 2.03 Å away) moves about 0.15 Å inwards. At a charge of 0, its nearest Ta (at first 1.97 Å away) moves about 0.05 Å outwards, and its nearest Rh (at first 2.03 Å away) moves about 0.35 Å inwards.", "At a charge of +1 the defect can capture an electron from the conduction-band bottom, which frees 1.64 eV. The atoms then move, by 3.4 amu^½ Å in mass-weighted distance, and give 0.76 eV to phonons, so the emission peaks at 0.88 eV. Of that relaxation, 0.24 eV is the correction for the cell's size, mostly for the ions' polarisation beyond it. The motion and its forces are only those within the cell. By the forces that set off that motion, the phonons' mean energy is 49 meV, and so the Huang–Rhys factor is 15. That makes the band 0.45 eV wide at half its height in the cold, and 0.53 eV at 300 K. The two states' parabolas cross 0.26 eV up, which is the classical barrier to capture without light. Any error in HSE06's gap passes into these energies. Stiff modes rule the phonons' mean energy, so the Huang–Rhys factor is a lower bound. The electron is taken from its band's edge, though by this method it first traps itself in this crystal, by 0.18 eV, which would lower the zero-phonon line by as much. In our tests in GaN, this method's emission peaks were 0.15 to 0.9 eV too low.", "No run was made at a negative charge, since the search stops where PBEsol shows no level of the defect's own for more electrons, so such a state isn't ruled out.", "The level (+2/+1) lies inside r²SCAN's own valence band, and would leave the gap if it moved with that edge to HSE06's. In such a compound of Rh and Ta, HSE06's gap may be too wide as well as too narrow, and the levels' depths err with it. The edges' error also passes into the formation energies of charged states, and of those with a shallow or localised carrier.", "Another form of this crystal is 1 meV per atom lower, so this one may be unstable to a distortion that this supercell can't hold."]}, "run_times": {"this_property": ["Our DFT code, HSE06 single point with band energies (10 atoms, 4×4×4 k-mesh, bands at 3 k-points): 24 s on 16 vCPUs (AMD EPYC).", "Our DFT code, r²SCAN single point with band energies (10 atoms, 6×6×6 k-mesh, bands at 4 k-points): 12 s on 4 vCPUs (AMD EPYC).", "Our DFT code, r²SCAN DFPT Γ-point phonons, permittivity and Born charges with their ground state (10 atoms, 5×5×5 k-mesh, further k-points of its own for the field's response): 26 s on 16 vCPUs (AMD EPYC).", "pydefect, finite-size charge corrections, 8 runs: 2 to 3 s each on 4 vCPUs (AMD EPYC), summing to 17 s.", "Its runs, timed or not, include those on the perfect crystal, and any on an element, but not those behind its hull of competing phases."]}}